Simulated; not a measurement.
{"formula": "SbO(PO4)", "space_group": "Fddd", "property": "refractive index and optical absorption", "method": {"name": "r²SCAN by independent particles, moved to HSE06's gap, without excitons, local fields, phonons or spin–orbit coupling", "program": "dft", "known_error": "In our tests on 54 crystals with direct gaps over 1.2 eV, it missed the refractive index measured below the gap by 3% on average, while Abbe numbers were about a quarter too high, and absorption near the edge was often only half the measured."}, "notes": ["If p, d or f levels of Sb form a band edge, spin–orbit coupling mixes them, which can brighten a weak or forbidden transition, though not one that parity forbids, and can shrink the spread between polarisations.", "The remaining notes are on the crystal's structure and ground state.", "The gap in r²SCAN is typically 20 to 30% too narrow, by our tests."], "caution": "The crystal's structure or ground state is in some doubt; see the notes after the results.", "values": {"refractive_index_at_long_wavelengths": 1.74, "electronic_permittivity": 3.01, "refractive_index_at_589_nm": 1.76, "refractive_index_at_589_nm_by_polarisation": {"along a": 1.75, "along b": 1.76, "along c": 1.76}, "birefringence_at_long_wavelengths": 0.013, "birefringence_at_589_nm": 0.013, "abbe_number": 49, "onset_of_direct_absorption_at_1_per_μm_eV": 4.93, "onset_above_band_gap_eV": 0.46, "onset_of_direct_absorption_at_10_per_μm_eV": 5.83, "direct_absorption_at_589_nm_per_μm": 0, "efficiency_of_an_ideal_solar_cell_0.5_μm_thick_by_direct_absorption_percent": 0.0}, "structure": {"origin_choice": 2, "cell": {"a": 7.109, "b": 11.752, "c": 16.496}, "sites": [["Sb", "16c", 0, 0, 0], ["P", "16g", 0.125, 0.125, 0.4109], ["O", "16g", 0.125, 0.125, 0.0479], ["O", "32h", 0.0493, 0.3635, 0.0349], ["O", "32h", 0.1111, 0.0188, 0.3556]], "relaxed_in": "r²SCAN", "starting_structure": "a calculated one from the Materials Project"}, "ground_state": {"method": "r²SCAN", "program": "dft", "energy_above_hull_meV_per_atom": 45, "magnetic_order": "none"}, "notes_on_the_results": {"notes": ["Every transition is moved up by 1.12 eV, which makes the least direct gap 4.47 eV, as in HSE06. That is also its band gap.", "The transition across r²SCAN's least direct gap, at Γ, is forbidden or nearly so: its Kane energy 2|p|²/m is under 0.01 eV. The first transition at that point whose mean Kane energy is 1 eV or more lies 0.44 eV higher.", "Direct absorption that is under 1 per μm, but can still matter in a thick piece, begins at the least direct gap of 4.47 eV.", "Some polarisation reaches 1 per μm at 4.91 eV, and at 5.37 eV all of them do, a spread of 0.46 eV. By axis, it is first reached at 4.94 eV along a, 5.37 eV along b and 4.91 eV along c.", "Up to 11 eV, the mean ε₂, smoothed by 0.1 eV, has a peak of 1.5 at 6.5 eV.", "The onsets share the error of HSE06's gap. In our tests on crystals other than halides to which it gave 4 to 6 eV, HSE06 missed 14 measured band gaps by 0.4 eV on average, nearly always too narrow, and 28 edges of absorption by as much, either way.", "The remaining notes are on the crystal's structure and ground state.", "The crystal's relaxation began in space group Fdd2 with 28 atoms in the primitive cell, and ended within 0.03 Å of the higher symmetry of space group Fddd.", "The crystal lies 45 meV per atom above another structure of this formula, a measured one (COD 1530584) in space group C2/c."]}, "run_times": {"this_property": ["HSE06 single point with band energies (28 atoms, 3×3×3 k-mesh, bands at 4 k-points): 18 s on 16 vCPUs (AMD EPYC).", "r²SCAN single point with independent-particle optics (28 atoms, 63 k-points, 178 bands, k·p interpolation between the k-points): 2.4 min on 4 vCPUs (Intel Xeon).", "r²SCAN single point with independent-particle optics (28 atoms, 63 k-points, 1 k-point for the optics, 43 empty bands): 47 s on 4 vCPUs (Intel Xeon).", "Together these used 17 vCPU-minutes."]}}